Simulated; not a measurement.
{"formula": "Ag6Zn6Bi", "space_group": "Immm", "property": "plasma frequency and Fermi velocity", "method": {"name": "r²SCAN", "program": "The DFT code and BoltzTraP2 26.3.1", "known_error": "In our tests on 28 metals, its plasma frequencies missed the measured ones by 13% in the median and were mostly too high, most of all in the magnets Fe and FeSn, at 1.7 and 2.6 times the measured."}, "notes": ["BoltzTraP2 interpolated the bands from 407 irreducible k-points. The sums over the Fermi surface are at 300 K, without spin–orbit coupling. The plasma frequency is Drude's, unscreened. All electrons are taken to have one mean free path λ, which isn't calculated. Correlations that make electrons heavier are left out."], "structure": {"cell": {"a": 5.188, "b": 9.029, "c": 9.337}, "sites": [["Ag", "4g", 0, 0.3483, 0], ["Ag", "4h", 0, 0.3008, 0.5], ["Ag", "4i", 0, 0, 0.3509], ["Zn", "4j", 0.5, 0, 0.2361], ["Zn", "8k", 0.25, 0.25, 0.25], ["Bi", "2a", 0, 0, 0]], "relaxed_in": "r²SCAN", "starting_structure": "a calculated one from the Alexandria database"}, "values": {"plasma_frequency_eV": 4.4, "rms_fermi_velocity_1e5_m_per_s": 6.98, "resistivity_times_mean_free_path_1e-16_ohm_m2": 18.8, "lowest_plasma_frequency_eV": 3.85, "highest_plasma_frequency_eV": 4.67, "resistivity_times_mean_free_path_along_best_axis_1e-16_ohm_m2": 16.9, "resistivity_times_mean_free_path_along_worst_axis_1e-16_ohm_m2": 23.5}, "ground_state": {"method": "r²SCAN", "program": "dft", "energy_above_hull_meV_per_atom": 31, "magnetic_order": "none"}, "notes_on_the_results": {"notes": ["The plasma frequency is 4.67 eV along b, 4.64 along c and 3.85 along a, with a root mean square of 4.40. On their own k-mesh, these sums have 0.26 states per eV and atom at the Fermi level.", "The resistivity times λ is 16.9 × 10⁻¹⁶ Ω m² along c, 17.4 along b and 23.5 along a, with a harmonic mean of 18.8."]}, "run_times": {"this_property": ["r²SCAN single point with band energies, 5 runs (13 atoms, 256 k-points): from 12 s (bands at 72 k-points) to 53 s (bands at 320 k-points) on 16 vCPUs, summing to 2.4 min.", "BoltzTraP2, band interpolation and Boltzmann transport, 3 runs (13 atoms, 7 bands): from 7 s (72 irreducible k-points) to 9 s (407 irreducible k-points) on 4 vCPUs (Intel Xeon), summing to 23 s.", "Together these used 39 vCPU-minutes."]}}